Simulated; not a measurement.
{"formula": "Ca2TiO4", "space_group": "Pnma", "property": "point defect", "of": {"defect": "O vacancy", "site": ["O", "4c", 0.0479, 0.25, 0.7152]}, "method": {"name": "DD-RSH-CAM supercell at one k-point, with the atoms held where r²SCAN left them after a search in PBEsol, and corrected for its size", "program": "Our DFT code for the hybrid's energies, with VASP 6.6.1 for the search and the defect's orbitals, our DFT code for the band gap and the permittivities, and pydefect 0.10.1 for the correction", "known_error": "Seven anion vacancies' levels were 0.2 eV from measured ones on average. Those checks against measurement, and any on this hybrid's levels in the notes, took its energies from VASP, and weren't repeated with our DFT code's, which are used here."}, "notes": ["Only the nearest neighbours are listed, so longer bonds may be left out.", "The remaining notes are on the crystal's structure and ground state.", "In a wide-gap oxide of Ti, V, Nb, Ta, Mo or W, the gap in r²SCAN is typically 0 to 15% below the measured edge of absorption, by our tests."], "caution": "Some of these results are doubtful; see the notes after them.", "structure": {"cell": {"a": 11.356, "b": 6.754, "c": 5.39}, "sites": [["Ca", "4a", 0, 0, 0], ["Ca", "4c", 0.2223, 0.25, 0.4929], ["Ti", "4c", 0.4038, 0.25, 0.9351], ["O", "4c", 0.0479, 0.25, 0.7152], ["O", "4c", 0.4071, 0.25, 0.2755], ["O", "8d", 0.1633, 0.5397, 0.2802]], "relaxed_in": "r²SCAN", "starting_structure": "a guess, made by putting other elements into another crystal's structure, and relaxing or resizing it with learned potentials"}, "values": {"host_band_gap_eV": 7.65, "stable_charges": [2, 1, 0], "further_charges_may_be_stable": true, "transition_levels": [{"charges": "+2/+1", "above_valence_band_eV": 3.96, "below_conduction_band_eV": 3.69}, {"charges": "+1/0", "above_valence_band_eV": 5.02, "below_conduction_band_eV": 2.63}]}, "ground_state": {"method": "r²SCAN", "program": "our DFT code", "energy_above_hull_meV_per_atom": 0, "magnetic_order": "none"}, "notes_on_the_results": {"notes": ["Charges from +2 to 0 were calculated, in a supercell of 112 atoms whose images lie 12.7 Å apart. There, at one mean-value k-point, away from Γ, VASP relaxed eight defect structures with PBEsol, and then, with r²SCAN, the best at each charge that the defect held. A relaxation stops, often at its first step in the second functional, once it is predicted to gain under 4 meV more in the first or 8 meV in the second, and that gain is counted. One that runs out of steps may have up to 50 meV left. The size correction (after Kumagai and Oba) uses a static permittivity of 8.2 to 8.6 by axis. Of three sites it is on the one that is lowest at a charge of +2, by 0.92 and 1.24 eV in PBEsol. Its other charges were started only there, and on another site its levels may differ.", "VASP then ran DD-RSH-CAM on three of the defect's structures and on the perfect cell, with the atoms held. Those are the states that were stable in r²SCAN or might become so, and the hybrid hasn't tested any other charge. The valence-band top is the perfect cell's highest level, moved by r²SCAN's step from its k-point to the true top, and the gap of 7.7 eV is DD-RSH-CAM's by our DFT code. DD-RSH-CAM's share of exact exchange falls from 100% at short range to 31% at long range, which is the inverse of the crystal's electronic permittivity, and is half way between at 0.3 Å. Where a band edge is made of d levels whose shell isn't full, DD-RSH-CAM's gap can be far too wide: by 1 to 3 eV in the monoxides from MnO to NiO (Liu et al., 2020, J. Phys.: Condens. Matter 32, 015502). In our tests it is 0.7 eV too wide in TiO₂, whose shell is empty, and in LiCoO₂, whose cobalt has no moment, it is 6.5 eV where HSE06 gives 4.2. Our DFT code then ran each of VASP's DD-RSH-CAM supercells again, with its own PAW files, starting from VASP's spins, and sought no other spin. The hybrid's energies and forces, the potentials for its size corrections and the perfect cell's levels are all our DFT code's. VASP's runs give only the shapes and heights of the defect's orbitals, which decide whether a state counts, and the atoms' shares of the spin.", "As the Fermi level rises through the gap, the defect's charge goes from +2 to +1, then 0. (+2/+1) lies 3.96 eV above the valence-band top and 3.69 eV below the conduction-band bottom. (+1/0) lies 5.02 eV above the valence-band top and 2.63 eV below the conduction-band bottom. No negative state was found to be stable in the gap.", "Counting from the valence-band top, the study from r²SCAN's energies, in HSE06's gap of 5.8 eV, has (+2/+1) at 3.04 eV; (+1/0) at 3.63 eV. That puts (+2/+1) 2.79 eV and (+1/0) 2.20 eV below HSE06's conduction-band bottom.", "At a charge of +2, one Ti atom nearby moves 1.3 Å away from the site, and then has 3 O at 1.78 to 1.80 Å. At a charge of +1, with one unpaired electron and 76% of the atoms' spin on one Ti, its nearest Ti (at first 1.83 Å away) moves about 0.2 Å outwards. At a charge of 0, its nearest Ti (at first 1.83 Å away) moves about 0.15 Å outwards.", "At a charge of +2, DD-RSH-CAM leaves a force of 1.3 eV/Å, net of any in the perfect cell, on an atom, so that state might gain up to some tenths of an eV by relaxing.", "No run was made at a negative charge, since the search stops where PBEsol shows no level of the defect's own for more electrons, so such a state isn't ruled out."]}, "run_times": {"this_property": ["Our DFT code, r²SCAN DFPT permittivity and Born charges with their ground state (28 atoms, 24 k-points, further k-points of its own for the field's response): 18 s on 16 vCPUs (AMD EPYC).", "Our DFT code, RPA@r²SCAN dielectric matrix at one q-point with its ground state (28 atoms, 2 k-points, 1,725 empty bands, 150 eV screening cutoff): 77 s on 16 vCPUs (AMD EPYC).", "Our DFT code, DD-RSH-CAM single point (28 atoms, 18 k-points): 93 s on 16 vCPUs (AMD EPYC).", "Our DFT code, r²SCAN single point (28 atoms, 24 k-points): 15 s on 4 vCPUs (AMD EPYC).", "Our DFT code, HSE06 single point (28 atoms, 18 k-points): 84 s on 16 vCPUs (AMD EPYC).", "Our DFT code, r²SCAN single point with band energies (28 atoms, 64 k-points, bands at 4 k-points): 12 s on 16 vCPUs (AMD EPYC).", "Our DFT code, r²SCAN DFPT Γ-point phonons, permittivity and Born charges with their ground state (28 atoms, 24 k-points, further k-points of its own for the field's response): 58 s on 16 vCPUs (AMD EPYC).", "pydefect, finite-size charge corrections, 12 runs: 2 to 3 s each on 4 vCPUs, summing to 31 s.", "Our DFT code, DD-RSH-CAM single point of a supercell, 4 runs (1 k-point): from 7.3 min (112 atoms) to 19 min (111 atoms, spin-polarised) on 4 vCPUs (Intel Xeon), summing to 44 min.", "Its runs, timed or not, include those on the perfect crystal, and the semilocal search for the defect's structures."]}}